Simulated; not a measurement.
{"formula": "PbSO4", "space_group": "Pnma", "property": "the electronic and static permittivities, Born charges and optical vibrations at Γ", "method": {"name": "the dielectric response, starting from the crystal as relaxed in B3LYP", "program": "our DFT code", "run_in": "B3LYP", "by_quantity": ["birefringence: B3LYP, of the electrons alone, at long wavelengths; in size", "refractive index: B3LYP, of the electrons alone, at long wavelengths"], "in_general": "Perturbation theory gives the electronic permittivity and, except in most magnets, the Born charges. Where it can't take the ground state's functional, another stands in. Harmonic vibrations give the ions' part. Against measurements, r²SCAN's electronic permittivity was typically 5% off (HSE06's 2%), at worst 31% high or 66% low, and the top frequency 3%. Across 120 crystals, r²SCAN's static permittivity was typically 4% off below 20, and 21% above. Our DFT code gives the electrons' response and force constants. A repeat uses VASP. Our own scripts take slopes where runs give only forces or Berry phases, impose symmetry and sum rules, find the modes, and apply Gonze and Lee's formulas.", "caveats": ["Our DFT code calculated the response to a field and the vibrations at Γ by perturbation theory in B3LYP, for the relaxed crystal. The force constants come from a coarser k-mesh than usual, and are corrected by the change that r²SCAN shows between the two. The field's k-mesh was a little too coarse. So the response is corrected by two thirds of the change that r²SCAN shows from that mesh to a converged one, since HSE06's electronic permittivity changed by about that share in our tests."]}, "caution": "Some of these results are doubtful; see the notes after them.", "values": {"electronic_permittivity": 3.2, "static_permittivity": null, "refractive_index": 1.788, "birefringence": 0.025, "lowest_optical_vibration_at_Γ_in_cm⁻¹": -28, "highest_vibration_at_Γ_without_the_longitudinal_shift_in_cm⁻¹": 1207, "highest_vibration_at_Γ_with_the_longitudinal_shift_in_cm⁻¹": 1216}, "structure": {"cell": {"a": 8.625, "b": 5.597, "c": 7.165}, "sites": [["Pb", "4c", 0.2072, 0.25, 0.1778], ["S", "4c", 0.0654, 0.25, 0.6757], ["O", "4c", 0.1901, 0.25, 0.5331], ["O", "4c", 0.4101, 0.25, 0.9067], ["O", "8d", 0.0845, 0.0327, 0.7948]], "relaxed_in": "B3LYP", "starting_structure": "a measured one from the Crystallography Open Database"}, "notes_on_the_results": {"notes": ["Our DFT code calculated the response to a field and the vibrations at Γ by perturbation theory in B3LYP, for the relaxed crystal. The force constants come from a coarser k-mesh than usual, and are corrected by the change that r²SCAN shows between the two. The field's k-mesh was a little too coarse. So the response is corrected by two thirds of the change that r²SCAN shows from that mesh to a converged one, since HSE06's electronic permittivity changed by about that share in our tests. Uncorrected, its mean is 3.17.", "Electronic permittivity ε∞, with the ions held: 3.22 along a, 3.23 along b and 3.14 along c, with a mean of 3.20. Well below the gap and above the vibrations, the mean gives a refractive index of 1.788, and the birefringence is 0.025.", "Born charges in e, as means over directions: Pb +3.29 (principal values +2.94, +3.10 and +3.82), S +3.88 (principal values +3.45, +3.78 and +4.42), O1 −1.74 (principal values −2.81, −1.32 and −1.09), O2 −1.67 (principal values −2.87, −1.16 and −0.99), O3 −1.88 (principal values −2.82, −1.53 and −1.29).", "The static permittivity is too unsure to count as a result. A vibration at Γ is imaginary, at 28i cm⁻¹, so in B3LYP the crystal would distort, unless zero-point motion or heat holds it. The ions' response holds only at a minimum. Moving the atoms along the vibration at 28i cm⁻¹ would lower the space group to P2_1/c. As calculated, the static permittivity would be 21.9 along a, 64.3 along b and 21.7 along c, with a mean of 36.0.", "Optical vibrations at Γ, without the longitudinal shift, run from 28i to 1207 cm⁻¹, and number 69. The lowest one's kinetic energy is 65% Pb and 35% O, and the highest one's 55% O and 45% S. With the field that a long polar wave brings, the highest frequency in any direction is 1216 cm⁻¹.", "By site, the lowest vibration's kinetic energy is 65% Pb, 15% O2 and 14% O3."], "on_the_method": {"caveats": ["The static permittivity is too unsure to count as a result. A vibration at Γ is imaginary, at 28i cm⁻¹, so in B3LYP the crystal would distort, unless zero-point motion or heat holds it."]}}, "run_times": {"this_calculation": ["Our DFT code, B3LYP DFPT Γ-point phonons with their ground state (24 atoms, 12 k-points): 24 min on 16 vCPUs (AMD EPYC).", "Our DFT code, r²SCAN DFPT Γ-point phonons with their ground state, 2 runs (24 atoms): 1.8 min (12 k-points) and 2.8 min (24 k-points) on 16 vCPUs (AMD EPYC).", "Our DFT code, B3LYP single point (24 atoms, 8 k-points): 20 s on 16 vCPUs (AMD EPYC).", "Our DFT code, B3LYP DFPT permittivity and Born charges with their ground state (24 atoms, 8 k-points): 3.8 min on 16 vCPUs (AMD EPYC).", "Our DFT code, r²SCAN DFPT permittivity and Born charges with their ground state, 2 runs (24 atoms): 32 s (8 k-points) and 99 s (24 k-points, 96-point k-mesh for the field's response in a reduced basis) on 16 vCPUs (AMD EPYC).", "Together these used 9.4 vCPU-hours."]}}